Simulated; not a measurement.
{"formula": "NaSr2DyF8", "space_group": "I-4m2", "property": "relaxed structure and formation energy", "method": {"name": "r²SCAN", "program": "our DFT code", "known_error": "On compounds of trivalent lanthanides with 4f in the core in our tests, it missed measured volumes by 1.5% and five formation enthalpies by 0.1 eV per atom on average. Its competing phases and elements may have used any of our builds. Put on one zero, their energies agreed within 0.13 meV per atom in nine of ten, but about one magnetic run in fifty ended in another state."}, "notes": ["A learned potential took the relaxation's first steps, and DFT finished it. No distortion of lower symmetry was looked for, except any that an order of spins or orbitals brings, so the crystal may be unstable against one.", "The hull is built from a list of measured and predicted phases of these elements, in the same method. Most of those were relaxed by a learned potential and then loosely by DFT, which in a few left the potential's cell as it was.", "A label such as Sr1 counts that element's sites, in the structure's order.", "Our list of phases has no other structure of this formula, so none was compared.", "Dy is calculated as trivalent, with its 4f electrons held in the core, so their moment and levels are left out. Its PAW file is pslibrary's, regenerated with an added f projector that was set by agreement with VASP.", "Holding 4f in the core leaves false steps in formation energy from one lanthanide to the next. The energy above the hull mostly cancels these steps. A frozen 4f shell overstates the lanthanides' contraction. In our r²SCAN tests against measured cells, insulators' volumes were typically 2% too large with Pr or Nd and 1 to 2% too small with Dy to Tm, against 0.5% too large with Y, La or Lu.", "The gap in r²SCAN is usually too narrow, but the 4f levels that are left out, above all Pr's and Tb's, can really lie inside a wide gap, and make the real one narrower still."], "structure": {"cell": {"a": 5.607, "c": 11.215}, "sites": [["Na", "2a", 0, 0, 0], ["Sr", "2b", 0, 0, 0.5], ["Sr", "2c", 0, 0.5, 0.25], ["Dy", "2d", 0, 0.5, 0.75], ["F", "16j", 0.2361, 0.2645, 0.6317]], "relaxed_in": "r²SCAN", "before_relaxation": {"source": "a calculated one from the Alexandria database", "space_group": "I-4m2", "cell": {"a": 5.674, "c": 11.388}, "sites": [["Na", "2a", 0, 0, 0], ["Sr", "2b", 0, 0, 0.5], ["Sr", "2c", 0, 0.5, 0.25], ["Dy", "2d", 0, 0.5, 0.75], ["F", "16j", 0.2352, 0.2639, 0.6321]]}}, "values": {"formation_energy_eV_per_atom": -4.118, "energy_above_hull_meV_per_atom": 25, "band_gap_eV": 7.53, "gap_is_direct": false, "least_direct_gap_eV": 7.57, "density_g_per_cm3": 4.83, "volume_Å3_per_atom": 14.69, "magnetic_order_without_4f_moments": "none", "dimensions_of_bonding": 3, "is_polar": false, "nearest_neighbours_Å": {"Dy–F": 2.29, "Na–F": 2.47, "Sr–F": 2.48}, "neighbours": {"Na": "8 F at 2.47 Å [NaF₈ cube]", "Sr1": "8 F at 2.48 Å [SrF₈ cube]", "Sr2": "8 F at 2.48 Å [SrF₈ cube]", "Dy": "8 F at 2.29 Å [DyF₈ cube]", "F": "1 Dy at 2.29 Å, 1 Na at 2.47 Å and 2 Sr at 2.48 Å"}, "shortest_distances_of_other_pairs_Å": {"Na–Sr": 3.96, "Sr–Dy": 3.96, "Na–Dy": 3.96, "Sr–Sr": 3.96}, "lowest_mixture_of_other_formulas": [{"formula": "SrF2", "space_group": "Fm-3m", "share_of_atoms": 0.5, "formation_energy_eV_per_atom": -4.24, "structure_is_from": "the Materials Project"}, {"formula": "NaDyF4", "space_group": "P3", "share_of_atoms": 0.5, "formation_energy_eV_per_atom": -4.047, "structure_is_by_analogy": true}], "energy_above_that_mixture_meV_per_atom": 25}, "notes_on_the_results": {"notes": ["Through its 8 F, Na shares edges with 8 Sr and 4 Dy. Through its 8 F, each Sr shares edges with 4 Na, 4 Sr and 4 Dy. Through its 8 F, Dy shares edges with 4 Na and 8 Sr.", "The formation energy is relative to bcc Na, fcc Sr (ferromagnetic in r²SCAN, unlike the real metal; the moments lower that metal by about 8 meV per Sr atom), hcp Dy (taken without spin, though weak 5d moments would lower that metal by about 20 meV per atom in r²SCAN with 4f frozen) and F₂ molecules.", "No moments survive from a start with parallel spins.", "The band gap is indirect, from the zone-boundary point k = (0, 0, 1) to Γ. The least direct gap lies at Γ. Here k is in the reciprocal axes of the conventional cell."]}, "run_times": {"relaxation_and_ground_state": ["The learned potential PET-OMat, first guess at the structure, which DFT may not use (12 atoms): 11 s on 4 vCPUs (AMD EPYC).", "Our DFT code, r²SCAN single point, 2 runs (12 atoms): 25 s (245 k-points) and 26 s (75 k-points, spin-polarised) on 4 vCPUs (Intel Xeon).", "Our DFT code, r²SCAN relaxation (12 atoms, 75 k-points, 5 steps): 20 s on 4 vCPUs (Intel Xeon).", "Our DFT code, r²SCAN single point with band energies, 2 runs (12 atoms, 75 k-points): 12 s (bands at 11 k-points) and 23 s (bands at 39 k-points) on 4 vCPUs (Intel Xeon).", "Together these used 7.8 vCPU-minutes."]}}